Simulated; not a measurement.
{"formula": "CsCuMn2I8", "space_group": "P-3", "property": "relaxed structure and formation energy", "method": {"name": "r²SCAN+U+rVV10 (U = 1.7 eV on Mn)", "program": "dft", "known_error": "On oxides and halides with a U in our tests, it missed measured formation enthalpies by 0.03 eV per atom and volumes by 2% on average. Its competing phases and elements may have used any of our builds. Put on one zero, their energies agreed within 0.13 meV per atom in nine of ten, but about one magnetic run in fifty ended in another state."}, "notes": ["A learned potential took the relaxation's first steps, and DFT finished it. No distortion of lower symmetry was looked for, except any that an order of spins or orbitals brings, so the crystal may be unstable against one.", "The values with spin–orbit coupling rest on a further run, with no atom moved and the spins started along c. All the others leave it out.", "The hull is built from a list of measured and predicted phases of these elements, in the same method. Most of those were relaxed by a learned potential and then loosely by DFT, which in a few left the potential's cell as it was.", "The energies of the metals with a U, and of O₂, F₂ and Cl₂, each have a shift that is fitted to measured formation enthalpies.", "The states at the Fermi level are averaged over about 0.1 eV.", "A label such as I1 counts that element's sites, in the structure's order.", "The formation energy is relative to bcc Cs, fcc Cu, Mn's fitted energy and solid I₂.", "Our list of phases has no other structure of this formula, so none was compared.", "r²SCAN binds monovalent Cu in halides too weakly against divalent Cu and the metal, by 0.3 to 0.5 eV for each Cu atom in our tests against measurement. So it makes the real CuCl, CuBr and CuI unstable, and halides with less Cu too stable.", "r²SCAN+U+rVV10 can choose the wrong magnetic order, or give one to a crystal that really has none."], "caution": "Some of these results are doubtful; see the notes after them.", "structure": {"cell": {"a": 7.172, "c": 9.952}, "sites": [["Cs", "1a", 0, 0, 0], ["Cu", "1b", 0, 0, 0.5], ["Mn", "2d", "1/3", "2/3", 0.2666], ["I", "2d", "1/3", "2/3", -0.0009], ["I", "6g", -0.0266, 0.298, 0.3372]], "relaxed_in": "r²SCAN+U+rVV10 (U = 1.7 eV on Mn)", "before_relaxation": {"source": "a calculated one from the Alexandria database", "space_group": "P-3", "cell": {"a": 7.331, "c": 10.373}, "sites": [["Cs", "1a", 0, 0, 0], ["Cu", "1b", 0, 0, 0.5], ["Mn", "2d", "1/3", "2/3", 0.2674], ["I", "2d", "1/3", "2/3", 0.0167], ["I", "6g", 0.0012, 0.311, 0.339]]}}, "values": {"formation_energy_eV_per_atom": -0.688, "energy_above_hull_meV_per_atom": 96, "band_gap_eV": 0.0, "states_at_fermi_level_per_eV_per_atom": 0.36, "unenhanced_sommerfeld_coefficient_mJ_per_K2_per_mol_of_atoms": 0.86, "density_g_per_cm3": 4.95, "volume_Å3_per_atom": 36.95, "magnetic_order": "ferrimagnetic", "kind_of_order_is_decided_in_this_method": true, "net_moment_μB_per_formula_unit": 8.0, "formation_energy_with_spin_orbit_eV_per_atom": -0.683, "band_gap_with_spin_orbit_eV": 0.0, "states_at_fermi_level_with_spin_orbit_per_eV_per_atom": 0.41, "dimensions_of_bonding": 3, "is_polar": false, "nearest_neighbours_Å": {"Mn–I": 2.66, "Cu–I": 2.76, "Cs–I": 4.03}, "neighbours": {"Cs": "12 I (6 at 4.03 and 6 at 4.14 Å) [CsI₁₂ cuboctahedron]", "Cu": "6 I at 2.76 Å [CuI₆ octahedron]", "Mn": "4 I (1 at 2.66 and 3 at 2.71 Å) [MnI₄ tetrahedron, angles 105 to 114°]", "I1": "1 Mn at 2.66 Å and 3 Cs at 4.14 Å", "I2": "1 Mn at 2.71 Å, 1 Cu at 2.76 Å (Mn–I–Cu 120°) and 1 Cs at 4.03 Å"}, "lowest_mixture_of_other_formulas": [{"formula": "MnI2", "space_group": "P-3m1", "share_of_atoms": 0.458, "formation_energy_eV_per_atom": -0.848, "structure_is_from": "the Materials Project"}, {"formula": "CsI3", "space_group": "Pnma", "share_of_atoms": 0.278, "formation_energy_eV_per_atom": -0.954, "structure_is_from": "the Materials Project"}, {"formula": "Cu3I4", "space_group": "P-43m", "share_of_atoms": 0.194, "formation_energy_eV_per_atom": -0.217, "structure_is_from": "OQMD"}, {"formula": "CsMnI3", "space_group": "P6_3/mmc", "share_of_atoms": 0.069, "formation_energy_eV_per_atom": -1.257, "structure_is_from": "the Materials Project"}], "energy_above_that_mixture_meV_per_atom": 96}, "notes_on_the_results": {"notes": ["Through its 6 I, Cu shares corners with 6 Mn. Through its 4 I, Mn shares corners with 3 Cu. That count leaves out Cs.", "The Mn ions lie on a symmetry axis and, by a rough count from the net moment, may have their d level partly filled. Uniform strains that split it led to no clearly lower state, but no run started from a Jahn–Teller distortion that alternates from ion to ion. So r²SCAN+U+rVV10 could have missed a gap that needs such a distortion, or an order of the orbitals or charges.", "Occupations of the d shells' natural orbitals, out of 1 for each spin, with U = 1.7 eV on Mn: Mn, majority 1.00 × 2, 0.99 × 2, 0.98 and minority 0.10, 0.08 × 2, 0.04 × 2.", "The electrons with a U may settle in several states, and this is the lowest that a search found in this cell.", "The crystal comes out as a metal with its U, which suits insulators: a U favours moments, and an order of charges or orbitals that would open a gap can be missed."]}, "run_times": {"relaxation_and_ground_state": ["The learned potential PET-OMat, first guess at the structure, which DFT may not use (12 atoms): 6 s on 4 vCPUs (AMD EPYC).", "r²SCAN+U+rVV10 single point (12 atoms, 24 k-points, spin-polarised): 3.2 min on 4 vCPUs (Intel Xeon).", "r²SCAN+U+rVV10 single point, 2 runs (24 atoms, spin-polarised, light settings): 79 s (24 k-points) and 4.6 min (32 k-points) on 16 vCPUs (Intel Xeon).", "r²SCAN+U+rVV10 search for the lowest filling of the orbitals, 2 runs (12 atoms, 9 k-points, spin-polarised, light settings): 37 to 44 s each on 4 vCPUs (Intel Xeon).", "r²SCAN+U+rVV10 single point, 4 runs (12 atoms, spin-polarised): from 20 s (18 k-points, light settings) to 36 s (24 k-points) on 4 vCPUs (Intel Xeon), summing to 1.7 min.", "r²SCAN+U+rVV10 single point, 13 runs (spin-polarised, light settings): from 9 s (12 atoms, 48 k-points) to 52 s (24 atoms, 32 k-points) on 16 vCPUs (Intel Xeon), summing to 5.3 min.", "r²SCAN+U+rVV10 relaxation, 3 runs (spin-polarised): from 17 s (12 atoms, 81 k-points, 6 steps) to 3.5 min (24 atoms, 96 k-points, 5 steps) on 16 vCPUs, summing to 4.4 min.", "r²SCAN+U+rVV10 single point with band energies, 2 runs (12 atoms, 192 k-points, spin-polarised): 27 s (bands at 44 k-points) and 39 s (bands at 104 k-points) on 16 vCPUs (Intel Xeon).", "r²SCAN+U+rVV10 single point with density of states (12 atoms, 48 k-points, 384-point k-mesh for the density of states, spin-polarised): 30 s on 16 vCPUs (Intel Xeon).", "r²SCAN+U+rVV10+SOC single point with density of states (12 atoms, 48 k-points, 384-point k-mesh for the density of states): 72 s on 16 vCPUs (Intel Xeon).", "Together these used 5.3 vCPU-hours."]}}